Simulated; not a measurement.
{"formula": "Na4NpO5", "space_group": "I4/m", "property": "magnetic ordering temperature, exchange couplings and magnons", "method": {"name": "r²SCAN+U (U = 1 eV on Np) fit to collinear orders' energies, with a classical Monte Carlo", "program": "The DFT code and UppASD 6.0.2", "known_error": "Our tests had too few crystals with such spins to give its error."}, "notes": ["The couplings are from the energies of collinear orders, with the relaxed crystal held. 18 runs were made, in cells of up to 40 atoms. The k-meshes have 18 to 50 points.", "The Curie–Weiss temperature is much rougher than an ordering temperature, and can have the wrong sign where couplings compete.", "With the same couplings, quantum spins S would have mean-field and Curie–Weiss temperatures (S + 1)/S times as large as these classical ones.", "With a U the couplings and magnons may still be too strong. Classical spins order too low, which can hide that in the temperature.", "The remaining notes are on the crystal's structure and ground state.", "The ground state's moments on neptunium are the spins alone, without the orbital moments that spin–orbit coupling brings. The real moments on neptunium, and their order, may be quite different, or they may vanish.", "With spin–orbit coupling a gap in r²SCAN+U is usually too narrow, so it needn't be nearer the real one than the gap without.", "r²SCAN+U can choose the wrong magnetic order, or give one to a crystal that really has none."], "caution": "The crystal's structure or ground state is in some doubt; see the notes after the results.", "values": {"neel_temperature_K": null}, "structure": {"cell": {"a": 7.468, "c": 4.617}, "sites": [["Na", "8h", 0.1973, 0.4025, 0], ["Np", "2a", 0, 0, 0], ["O", "2b", 0, 0, 0.5], ["O", "8h", 0.0784, 0.7435, 0]], "relaxed_in": "r²SCAN+U (U = 1 eV on Np)", "starting_structure": "a measured one from the Crystallography Open Database"}, "ground_state": {"method": "r²SCAN+U", "program": "dft", "energy_above_hull_meV_per_atom": 0, "magnetic_order": "antiferromagnetic"}, "notes_on_the_results": {"notes": ["Because of the f moments of Np, none of the figures below is given as a value.", "They are fitted to E = −Σ J e·e over pairs of unit vectors, so a positive J favours parallel spins. There are 6 couplings, out to 9.2 Å, which take in those of longer bonds. Of the couplings, 1 is too small to tell from none, and taken as none. The fit misses the energies by 0.00 meV per spin, where those energies span 3.6 meV per spin. The spins are Np 1.0 μB, by the orders' net moments. Spin–orbit coupling is left out, and the functional describes the f moments of Np badly, so what follows may be far from the truth.", "The chief couplings in meV, each with the first atom's number of such neighbours and how their spins lie: Np–Np −1.67 (2 at 4.62 Å, opposed), +0.03 (8 at 5.76 Å, half opposed), −0.02 (4 at 7.47 Å, opposed), 0.00 (8 at 8.71 Å, half opposed), −0.03 (2 at 9.23 Å, parallel).", "All of one atom's couplings add up to: Np +3.37 meV. In such a sum each counts as positive where it favours this order. In the model, parallel spins lie 3.3 meV per spin above this order, with the structure held.", "In the model this order is stable against every small turn, so no spiral, canting or other order lies lower.", "In a classical Monte Carlo (UppASD) it orders at 2.9 K, against 13 K in mean field. Its couplings of over a twentieth of the strongest join the spins only into chains. The Monte Carlo's figure then rests on what little holds the order together, and on the shape of the sample that was simulated, so it isn't given as a value. Whether and where the real crystal orders would also depend on quantum fluctuations and on the anisotropy, which is left out. The Curie–Weiss temperature is −13 K.", "Magnons, by UppASD's linear spin-wave theory without anisotropy: their band is 6.8 meV wide, and long waves travel at 4.5 km/s in the fastest direction and 0.91 in the slowest.", "The remaining notes are on the crystal's structure and ground state.", "The ground state's band edges weren't searched for again with spin–orbit coupling, so its gap with that may be too wide."]}, "run_times": {"this_property": ["r²SCAN+U single point, 14 runs (spin-polarised): from 16 s (40 atoms, 3×3×3 k-mesh) to 52 s (40 atoms, 24 k-points) on 16 vCPUs (AMD EPYC), summing to 6.7 min.", "r²SCAN+U single point, 4 runs (20 atoms, spin-polarised): from 15 s (45 k-points) to 35 s (50 k-points) on 4 vCPUs (AMD EPYC), summing to 1.7 min.", "UppASD, classical Heisenberg Monte Carlo temperature scan with the model's ground state and spin waves (4 spins and 48 couplings per cell, supercells of some thousands of spins): 19 s on 16 vCPUs (AMD EPYC).", "Together these used 2.0 vCPU-hours."]}}